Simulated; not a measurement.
{"formula": "Ba3NiTa2O9", "space_group": "P-3m1", "property": "magnetic ordering temperature, exchange couplings and magnons", "method": {"name": "r²SCAN+U (U = 2.4 eV on Ni) fit to collinear orders' energies, with a classical Monte Carlo", "program": "The DFT code and UppASD 6.0.2", "known_error": "On oxides and fluorides with a U it was mostly too low, and came within a quarter of the measured ordering temperature for 7 of 9 in our first test but only 1 of 11 in a second, where it gave 0.1 to 2 times the measured one, and it was far too high for a ferromagnetic iodide."}, "notes": ["These values belong to the calculated collinear order, which may well not be the real one, and another order would have others.", "The couplings are from the energies of collinear orders, with the relaxed crystal held. 6 runs were made, in cells of up to 30 atoms. The k-meshes have 24 to 36 points.", "They are fitted to E = −Σ J e·e over pairs of unit vectors, so a positive J favours parallel spins. There are 3 couplings, out to 9.1 Å, which take in those of longer bonds. They have as many terms as there are energies, so nothing tests the fit.", "The model leaves out anisotropy, which can hold a collinear order against a small gain.", "The Curie–Weiss temperature is much rougher than an ordering temperature, and can have the wrong sign where couplings compete.", "A coupling's neighbours are the number of such pairs that an atom of its first site has, on average.", "With the same couplings, quantum spins S would have mean-field and Curie–Weiss temperatures (S + 1)/S times as large as these classical ones.", "With a U the couplings and magnons may still be too strong. Classical spins order too low, which can hide that in the temperature.", "The values leave out spin–orbit coupling.", "The remaining notes are on the crystal's structure and ground state.", "In our tests on oxides of divalent Mn or Ni, the gap in r²SCAN with a U was mostly too narrow, by up to 1.8 eV.", "With spin–orbit coupling a gap in r²SCAN+U is usually too narrow, so it needn't be nearer the real one than the gap without.", "r²SCAN+U can choose the wrong magnetic order, or give one to a crystal that really has none."], "caution": "Some of these results are doubtful; see the notes after them.", "values": {"neel_temperature_K": null, "mean_field_temperature_K": null, "curie_weiss_temperature_K": -5.3, "model_keeps_the_order": false, "magnon_bandwidth_meV": null, "mean_spins_with_what_they_induce_μB": {"Ni": 2.0}, "chief_couplings": [{"pair": "Ni–Ni", "distance_Å": 5.76, "neighbours": 6, "spins": "67% opposed", "J_meV": -0.13}, {"pair": "Ni–Ni", "distance_Å": 7.09, "neighbours": 2, "spins": "opposed", "J_meV": -0.09}, {"pair": "Ni–Ni", "distance_Å": 9.14, "neighbours": 12, "spins": "33% opposed", "J_meV": -0.03}]}, "structure": {"cell": {"a": 5.764, "c": 7.09}, "sites": [["Ba", "1a", 0, 0, 0], ["Ba", "2d", "1/3", "2/3", 0.3387], ["Ni", "1b", 0, 0, 0.5], ["Ta", "2d", "1/3", "2/3", 0.8233], ["O", "3e", 0.5, 0, 0], ["O", "6i", 0.1715, 0.8285, 0.6751]], "relaxed_in": "r²SCAN+U (U = 2.4 eV on Ni)", "starting_structure": "a measured one from the Crystallography Open Database"}, "measured": ["The measured magnetic order is antiferromagnetic, in a 120° pattern, at low temperature (Lee et al., Materials Research Bulletin, 2017).", "The measured Néel temperature is about 3.3 K (Lee et al., Materials Research Bulletin, 2017).", "A real order can be non-collinear, or repeat over a longer distance than any of the few arrangements that are calculated."], "ground_state": {"method": "r²SCAN+U", "program": "dft", "energy_above_hull_meV_per_atom": 0, "magnetic_order": "antiferromagnetic"}, "notes_on_the_results": {"notes": ["All of one atom's couplings add up to: Ni +0.33 meV. In such a sum each counts as positive where it favours this order. In the model, parallel spins lie 0.85 meV per spin above this order, with the structure held.", "Cooled in UppASD, the model ends in a spiral or canted state, 0.04 meV per spin below this order. That gain is 19.5% of the cooled state's energy. In that state the Ni–Ni pairs at 5.76 Å that are parallel in this order have a mean cosine of −0.50, and the Ni–Ni pairs at 9.14 Å that are parallel in this order have a mean cosine of −0.50.", "In a classical Monte Carlo (UppASD) the cooled state orders at 0.53 K, against 1.6 K in mean field. Since that state isn't the collinear order that was calculated, neither of its temperatures is given as a value. Its layers or chains are hardly coupled, or their couplings cancel, and a lone layer or chain of such spins never quite orders. So the Monte Carlo's figure is only an estimate: the temperature at which the order spreads across the finite sample that was simulated, or across one of its layers. Whether and where the real crystal orders would depend on its anisotropy and on quantum fluctuations, which are left out."]}, "run_times": {"this_property": ["r²SCAN+U single point, 4 runs (30 atoms, 24 k-points, spin-polarised): 13 to 18 s each on 16 vCPUs (AMD EPYC), summing to 59 s.", "r²SCAN+U single point, 2 runs (30 atoms, 36 k-points, spin-polarised): 15 to 21 s each on 4 vCPUs (AMD EPYC).", "UppASD, classical Heisenberg Monte Carlo temperature scan with the model's ground state (2 spins and 20 couplings per cell, supercells of some thousands of spins): 27 s on 16 vCPUs (Intel Xeon).", "Together these used 25 vCPU-minutes."]}}